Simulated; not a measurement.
{"series": "H that takes the H off one passivated site (at H110, a dangling bond on Si, backed by two Si and one Ge) in a stack of SiO₂ on strained Si₀.₅Ge₀.₅(001), by that H", "what_changes": "that H", "about": "These values are gathered from the members' own records, and the series may have further members that aren't given here. A pair of members is compared in the methods that have both. The methods disagree on it if two put it in opposite orders, each by more than any stated margin, and it's otherwise too close to tell if one is within that margin. Signs are counted likewise. A percentage is null where the mean size is within the margin. Agreement between methods doesn't show that they're right.", "quantities": [{"quantity": "the barrier from the start, in eV", "methods_and_checks": ["Plane-wave PAW DFT, with waves that fade out about a cutoff of 510 eV and end at 561, the one k-point (¼, ¼, ¼) and 0.01 eV of Gaussian smearing. A learned potential proposed each route, and r²SCAN and HSE06 each relaxed its ends and its elastic band, unless a member's note says otherwise. The other hybrids are single points on HSE06's path, and the other functionals on r²SCAN's. Each member has its own lowest route, so the partner atoms can differ, as well as what the series changes. A route has a start and an end. Each is this route's own local minimum, with the reactants or the products side by side, and their lowest form can lie well under it. A site alone was relaxed once from the clean stack's structure, with no search for lower forms. Against 10 measured activation energies of H₂'s reaction with dangling bonds and of the H's loss, with zero-point terms, HSE06 was 0.35 eV off on average (16% of their size). That missed our marks, but beat predicting no change between like cases. The others' mean misses were: HISS 0.36 eV (17%), r²SCAN 0.39 eV (18%). At the Si and Ge of a channel, its barriers counted from H₂ in the gas were on average 0.33 eV too low (21%), and its energies to free an H atom 0.48 eV too high (18%). Some of the measured barriers count from H₂ dissolved in the oxide, which could move that first error by 0.1 eV (6%) either way. Those are all in Si, SiGe, SiC or SiO₂, and no other material's, passivant's or step's energy was checked. For SiO₂ on strained Si₀.₅Ge₀.₅(001), the HSE06 barrier for electrons from Si₀.₅Ge₀.₅ into amorphous SiO₂, as a mean over its interfaces, is 0.70 eV (23%) under one laboratory's measurement. On SiO₂ on strained Si₀.₅Ge₀.₅(001): The disorder of so small a cell leaves a built-in field of about 0.5 V/nm in the film, in HSE06, which shifts its levels with depth."], "members": [{"member": "H in a bond of the channel, with the charge +1", "note": "The step is Si–H + H in a bond of the channel → bare Si + H₂, in a cell of charge +1. In HSE06 the end's H₂ is stretched, so it is bound to the site and not free. In r²SCAN another route's start, with the reactants placed otherwise, lies 0.50 eV under this one's, so the barrier from there is that much higher.", "HSE06": 0.81, "HISS": 0.95, "r²SCAN": 0.8}, {"member": "a proton on an anion", "note": "The step is Si–H + H on an anion → bare Si + H₂, in a cell of charge +1. In HSE06 the end's H₂ is stretched, so it is bound to the site and not free. In r²SCAN another route's start, with the reactants placed otherwise, lies 0.24 eV under this one's, so the barrier from there is that much higher.", "HSE06": 0.25, "HISS": 0.34, "r²SCAN": 0.16}], "agreement": {"margin": 0.05, "all methods": {"on_each_member's_sign": {"agree": 2, "disagree": 0}, "on_each_pair's_order": {"agree": 1, "disagree": 0}}, "HISS against HSE06": {"on_each_member's_sign": {"agree": 2, "disagree": 0}, "on_each_pair's_order": {"agree": 1, "disagree": 0}, "mean_difference": 0.115, "mean_absolute_difference_as_percent_of_the_mean_size": 21.7, "mean_absolute_difference_in_changes_between_members_as_percent_of_their_mean_size": 8.9}, "r²SCAN against HSE06": {"on_each_member's_sign": {"agree": 2, "disagree": 0}, "on_each_pair's_order": {"agree": 1, "disagree": 0}, "mean_difference": -0.05, "mean_absolute_difference_as_percent_of_the_mean_size": 9.4, "mean_absolute_difference_in_changes_between_members_as_percent_of_their_mean_size": 14.3}}}, {"quantity": "the reverse barrier, in eV", "methods_and_checks": ["Plane-wave PAW DFT, with waves that fade out about a cutoff of 510 eV and end at 561, the one k-point (¼, ¼, ¼) and 0.01 eV of Gaussian smearing. A learned potential proposed each route, and r²SCAN and HSE06 each relaxed its ends and its elastic band, unless a member's note says otherwise. The other hybrids are single points on HSE06's path, and the other functionals on r²SCAN's. Each member has its own lowest route, so the partner atoms can differ, as well as what the series changes. A route has a start and an end. Each is this route's own local minimum, with the reactants or the products side by side, and their lowest form can lie well under it. A site alone was relaxed once from the clean stack's structure, with no search for lower forms. Against 10 measured activation energies of H₂'s reaction with dangling bonds and of the H's loss, with zero-point terms, HSE06 was 0.35 eV off on average (16% of their size). That missed our marks, but beat predicting no change between like cases. The others' mean misses were: HISS 0.36 eV (17%), r²SCAN 0.39 eV (18%). At the Si and Ge of a channel, its barriers counted from H₂ in the gas were on average 0.33 eV too low (21%), and its energies to free an H atom 0.48 eV too high (18%). Some of the measured barriers count from H₂ dissolved in the oxide, which could move that first error by 0.1 eV (6%) either way. Those are all in Si, SiGe, SiC or SiO₂, and no other material's, passivant's or step's energy was checked. For SiO₂ on strained Si₀.₅Ge₀.₅(001), the HSE06 barrier for electrons from Si₀.₅Ge₀.₅ into amorphous SiO₂, as a mean over its interfaces, is 0.70 eV (23%) under one laboratory's measurement. On SiO₂ on strained Si₀.₅Ge₀.₅(001): The disorder of so small a cell leaves a built-in field of about 0.5 V/nm in the film, in HSE06, which shifts its levels with depth."], "members": [{"member": "H in a bond of the channel, with the charge +1", "note": "The step is Si–H + H in a bond of the channel → bare Si + H₂, in a cell of charge +1. In HSE06 the end's H₂ is stretched, so it is bound to the site and not free. In r²SCAN another route's start, with the reactants placed otherwise, lies 0.50 eV under this one's, so the barrier from there is that much higher.", "HSE06": 0.35, "HISS": 0.4, "r²SCAN": 0.42}, {"member": "a proton on an anion", "note": "The step is Si–H + H on an anion → bare Si + H₂, in a cell of charge +1. In HSE06 the end's H₂ is stretched, so it is bound to the site and not free. In r²SCAN another route's start, with the reactants placed otherwise, lies 0.24 eV under this one's, so the barrier from there is that much higher.", "HSE06": 0.27, "HISS": 0.33, "r²SCAN": 0.36}], "agreement": {"margin": 0.05, "all methods": {"on_each_member's_sign": {"agree": 2, "disagree": 0}, "on_each_pair's_order": {"agree": 1, "disagree": 0}}, "HISS against HSE06": {"on_each_member's_sign": {"agree": 2, "disagree": 0}, "on_each_pair's_order": {"agree": 1, "disagree": 0}, "mean_difference": 0.055, "mean_absolute_difference_as_percent_of_the_mean_size": 17.7, "mean_absolute_difference_in_changes_between_members_as_percent_of_their_mean_size": 12.5}, "r²SCAN against HSE06": {"on_each_member's_sign": {"agree": 2, "disagree": 0}, "on_each_pair's_order": {"agree": 1, "disagree": 0}, "mean_difference": 0.08, "mean_absolute_difference_as_percent_of_the_mean_size": 25.8, "mean_absolute_difference_in_changes_between_members_as_percent_of_their_mean_size": 25.0}}}, {"quantity": "the reaction energy, in eV", "methods_and_checks": ["Plane-wave PAW DFT, with waves that fade out about a cutoff of 510 eV and end at 561, the one k-point (¼, ¼, ¼) and 0.01 eV of Gaussian smearing. A learned potential proposed each route, and r²SCAN and HSE06 each relaxed its ends and its elastic band, unless a member's note says otherwise. The other hybrids are single points on HSE06's path, and the other functionals on r²SCAN's. Each member has its own lowest route, so the partner atoms can differ, as well as what the series changes. A route has a start and an end. Each is this route's own local minimum, with the reactants or the products side by side, and their lowest form can lie well under it. A site alone was relaxed once from the clean stack's structure, with no search for lower forms. Against 10 measured activation energies of H₂'s reaction with dangling bonds and of the H's loss, with zero-point terms, HSE06 was 0.35 eV off on average (16% of their size). That missed our marks, but beat predicting no change between like cases. The others' mean misses were: HISS 0.36 eV (17%), r²SCAN 0.39 eV (18%). At the Si and Ge of a channel, its barriers counted from H₂ in the gas were on average 0.33 eV too low (21%), and its energies to free an H atom 0.48 eV too high (18%). Some of the measured barriers count from H₂ dissolved in the oxide, which could move that first error by 0.1 eV (6%) either way. Those are all in Si, SiGe, SiC or SiO₂, and no other material's, passivant's or step's energy was checked. For SiO₂ on strained Si₀.₅Ge₀.₅(001), the HSE06 barrier for electrons from Si₀.₅Ge₀.₅ into amorphous SiO₂, as a mean over its interfaces, is 0.70 eV (23%) under one laboratory's measurement. On SiO₂ on strained Si₀.₅Ge₀.₅(001): The disorder of so small a cell leaves a built-in field of about 0.5 V/nm in the film, in HSE06, which shifts its levels with depth."], "members": [{"member": "H in a bond of the channel, with the charge +1", "note": "The step is Si–H + H in a bond of the channel → bare Si + H₂, in a cell of charge +1. In HSE06 the end's H₂ is stretched, so it is bound to the site and not free. In r²SCAN another route's start, with the reactants placed otherwise, lies 0.50 eV under this one's, so the barrier from there is that much higher.", "HSE06": 0.46, "HISS": 0.54, "r²SCAN": 0.38}, {"member": "a proton on an anion", "note": "The step is Si–H + H on an anion → bare Si + H₂, in a cell of charge +1. In HSE06 the end's H₂ is stretched, so it is bound to the site and not free. In r²SCAN another route's start, with the reactants placed otherwise, lies 0.24 eV under this one's, so the barrier from there is that much higher.", "HSE06": -0.02, "HISS": 0.01, "r²SCAN": -0.21}], "agreement": {"margin": 0.05, "all methods": {"on_each_member's_sign": {"agree": 1, "disagree": 0, "too_close_to_tell": 1}, "on_each_pair's_order": {"agree": 1, "disagree": 0}}, "HISS against HSE06": {"on_each_member's_sign": {"agree": 1, "disagree": 0, "too_close_to_tell": 1}, "on_each_pair's_order": {"agree": 1, "disagree": 0}, "mean_difference": 0.055, "mean_absolute_difference_as_percent_of_the_mean_size": 22.9, "mean_absolute_difference_in_changes_between_members_as_percent_of_their_mean_size": 10.4}, "r²SCAN against HSE06": {"on_each_member's_sign": {"agree": 1, "disagree": 0, "too_close_to_tell": 1}, "on_each_pair's_order": {"agree": 1, "disagree": 0}, "mean_difference": -0.135, "mean_absolute_difference_as_percent_of_the_mean_size": 56.2, "mean_absolute_difference_in_changes_between_members_as_percent_of_their_mean_size": 22.9}}}]}